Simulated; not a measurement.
{"formula": "VF4", "space_group": "Cmmm", "property": "Bader charges", "method": {"name": "r²SCAN+U+rVV10 (U = 1 eV on V), with Bader's analysis of the density", "program": "our DFT code", "known_error": "In our tests on over 100 crystals, our DFT code's and VASP's mean charges of an element differed by 0.01 e in the median, and by about 0.3 e at most, in perchlorates, where our DFT code's match a calculation with all the electrons."}, "notes": ["Sites are numbered by element in the order of the structure's list, and are given only where an element's atoms differ by 0.05 e or more.", "A Bader charge is not an oxidation state: in a salt it's usually smaller, and in an alloy it also counts how the atoms share the space.", "Our own script averages the atoms' charges, and gives any maximum of the density on a bond between two like atoms of a non-metal or metalloid to those atoms.", "The remaining notes are on the crystal's structure and ground state.", "In our tests on five chlorides and bromides, the gap in r²SCAN with a U was up to 1.5 eV too narrow. We have tested no fluoride, whose gap may be several eV too narrow.", "r²SCAN+U+rVV10 can choose the wrong magnetic order, or give one to a crystal that really has none.", "A U can give moments to a compound with one d electron that really has none, as it does the metal SrVO₃, and VO₂, whose ions really pair."], "caution": "The crystal's structure or ground state is in some doubt; see the notes after the results.", "values": {"mean_charges_e": {"V": 2.41, "F": -0.6}, "charges_of_unlike_sites_e": {"F1": -0.65, "F2": -0.55}, "mean_basin_volumes_Å3": {"V": 6.8, "F": 13.7}}, "structure": {"cell": {"a": 5.751, "b": 7.081, "c": 3.019}, "sites": [["V", "2a", 0, 0, 0], ["F", "4h", 0.2111, 0, 0.5], ["F", "4i", 0, 0.2449, 0]], "relaxed_in": "r²SCAN+U+rVV10 (U = 1 eV on V)", "starting_structure": "a calculated one from the Materials Project"}, "ground_state": {"method": "r²SCAN+U+rVV10", "program": "our DFT code", "energy_above_hull_meV_per_atom": 52, "magnetic_order": "ferromagnetic", "kind_of_order_is_decided_in_this_method": false}, "notes_on_the_results": {"notes": ["The remaining notes are on the crystal's structure and ground state.", "The crystal lies 52 meV per atom above another structure of this formula, a measured one (COD 1539645) in space group P2_1/c.", "The magnetic order is undecided, since the lowest states are too close to rank with confidence."]}, "run_times": {"this_property": ["Our DFT code, r²SCAN+U+rVV10 single point with Bader charges (5 atoms, 640 k-points, spin-polarised): 21 s on 4 vCPUs (AMD EPYC)."]}}